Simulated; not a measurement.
{"formula": "ZnIn2Te2Se2", "space_group": "C2", "property": "phonon spectrum", "method": {"name": "harmonic phonons by finite displacements in r²SCAN+rVV10", "program": "The DFT code for the forces and phonopy 4.13 for the dynamical matrices, with our own scripts for the force constants, their interpolation and the sums", "known_error": "In our tests of r²SCAN on insulators without moments, the highest optical frequency at Γ, without any longitudinal shift, was typically 1.3% from the measured one (91 crystals) and the entropy at 298 K 1.2% (62), with nine in ten within about 6 and 4%, but one soft polar mode was 30% too low. Those tests had phonopy's usual interpolation, and not this one, which hasn't been tested against measurement. It's least sure for the softest sound waves, which it can make too stiff or too soft, and so for the displacements, above all in layers, chains or molecules."}, "notes": ["The force constants are from frozen waves at 6 distinct wavevectors, on a superlattice that is at least 11 Å across.", "The LO–TO splitting is from Born charges and ε∞ found by perturbation theory with r²SCAN.", "The optical frequencies at Γ are without the shift of the longitudinal modes.", "The sums over the modes are given whether or not the crystal survives to each temperature, and leave out anharmonicity and thermal expansion.", "An instability between the calculated wavevectors could be missed, as could a weak one to a uniform strain.", "The Debye temperature is that of a Debye spectrum with the same mean frequency, and can lie far from the usual one, which rests on the sound waves.", "Wavevectors q are in the reciprocal axes of the conventional cell. After ≡ comes the shortest equivalent one.", "The values leave out spin–orbit coupling.", "The remaining notes are on the crystal's structure and ground state.", "Without spin–orbit coupling, a narrow gap in r²SCAN+rVV10 of a compound of Sb, Te, Hg or Tl can be too wide as well as too narrow.", "With spin–orbit coupling a gap in r²SCAN+rVV10 is usually too narrow, so it needn't be nearer the real one than the gap without."], "values": {"has_imaginary_modes": false, "highest_frequency_cm-1": 217, "optical_frequencies_at_gamma_cm-1": [55, 61, 67, 68, 81, 88, 118, 148, 156, 161, 169, 179, 182, 182, 190, 193, 198, 201], "highest_longitudinal_frequency_at_gamma_cm-1": 217, "frequencies_at_zone_boundary_cm-1": {"q = (0, 0, 1/2)": [27, 38, 47, 47, 49, 55, 67, 73, 100, 130, 147, 151, 162, 170, 180, 182, 187, 196, 196, 198, 203], "q = (1, 0, 1/2)": [32, 38, 40, 42, 47, 63, 64, 84, 92, 131, 147, 152, 163, 172, 175, 180, 188, 188, 194, 204, 209], "q = (1/2, 1/2, 1/2)": [33, 46, 56, 58, 62, 68, 71, 78, 85, 120, 132, 146, 166, 174, 177, 182, 186, 192, 197, 202, 211], "q = (1/2, 1/2, 0)": [34, 46, 54, 58, 63, 69, 72, 76, 85, 122, 130, 146, 167, 173, 178, 180, 188, 189, 199, 205, 208], "q = (1, 0, 0) ≡ (0, 1, 0)": [41, 44, 46, 49, 55, 61, 65, 74, 76, 116, 148, 156, 161, 170, 178, 188, 189, 190, 196, 203, 217]}, "dispersion_cm-1": {"(ζ, 0, 0)": {"ζ = 0": [0, 0, 0, 55, 61, 67, 68, 82, 88, 118, 148, 156, 165, 170, 180, 182, 184, 193, 197, 198, 214], "ζ = 1/4*": [26, 27, 39, 56, 64, 67, 68, 76, 89, 118, 142, 151, 167, 172, 179, 182, 187, 189, 196, 201, 213], "ζ = 1/2*": [36, 45, 47, 57, 68, 70, 72, 75, 85, 122, 131, 146, 168, 173, 177, 182, 187, 191, 197, 204, 209], "ζ = 3/4*": [40, 47, 48, 55, 57, 66, 69, 77, 78, 119, 141, 148, 165, 172, 179, 184, 187, 196, 198, 204, 208], "ζ = 1": [41, 44, 46, 49, 55, 61, 65, 74, 76, 116, 148, 156, 161, 170, 178, 188, 189, 190, 196, 203, 217]}, "(0, ζ, 0)": {"ζ = 0": [0, 0, 0, 55, 61, 68, 68, 81, 92, 119, 148, 158, 161, 169, 179, 182, 183, 190, 198, 201, 217], "ζ = 1/4*": [13, 14, 21, 55, 60, 66, 67, 80, 90, 119, 149, 156, 161, 169, 179, 183, 184, 190, 197, 202, 217], "ζ = 1/2*": [25, 26, 40, 55, 58, 62, 63, 78, 85, 119, 151, 153, 161, 169, 179, 186, 186, 192, 194, 202, 217], "ζ = 3/4*": [36, 36, 52, 53, 55, 59, 61, 77, 79, 117, 149, 155, 161, 170, 179, 187, 189, 191, 195, 203, 217], "ζ = 1": [41, 44, 46, 49, 55, 61, 65, 74, 76, 116, 148, 156, 161, 170, 178, 188, 189, 190, 196, 203, 217]}, "(0, 0, ζ)": {"ζ = 0": [0, 0, 0, 55, 61, 67, 68, 82, 88, 118, 148, 156, 165, 177, 180, 182, 184, 190, 193, 198, 214], "ζ = 1/8*": [15, 21, 27, 55, 60, 64, 71, 76, 92, 118, 145, 155, 167, 178, 180, 181, 185, 190, 193, 197, 213], "ζ = 1/4*": [26, 40, 44, 50, 55, 66, 68, 70, 97, 119, 143, 152, 167, 177, 179, 183, 185, 190, 195, 196, 210], "ζ = 3/8*": [29, 44, 47, 49, 53, 55, 65, 73, 99, 126, 147, 150, 165, 173, 181, 181, 186, 192, 197, 197, 205], "ζ = 1/2": [27, 38, 47, 47, 49, 55, 67, 73, 100, 130, 147, 151, 162, 170, 180, 182, 187, 196, 196, 198, 203]}}, "density_of_states": {"bin_width_cm-1": 20, "percent_of_modes": [0, 7, 16, 15, 5, 2, 5, 7, 13, 21, 9]}, "mean_frequency_cm-1": 125, "mean_frequency_by_element_cm-1": {"Zn": 136, "In": 121, "Te": 108, "Se": 140}, "debye_temperature_of_the_mean_frequency_K": 240, "widest_gap_cm-1": 14, "branch_groups": [{"branches": 9, "range_cm-1": [0, 102], "kinetic_energy_percent": {"Te": 33, "In": 33, "Se": 22, "Zn": 12}}, {"branches": 12, "range_cm-1": [116, 217], "kinetic_energy_percent": {"Se": 34, "In": 25, "Te": 25, "Zn": 16}}], "zero_point_energy_meV_per_atom": 23.2, "vibrational_free_energy_meV_per_atom": {"50 K": 22, "100 K": 15, "200 K": -12, "298 K": -50, "600 K": -211, "1000 K": -485}, "vibrational_entropy_J_per_K_mol_atoms": {"50 K": 7.6, "100 K": 17.9, "200 K": 32.6, "298 K": 42.0, "600 K": 59.1, "1000 K": 71.8}, "isochoric_heat_capacity_J_per_K_mol_atoms": {"50 K": 11.0, "100 K": 18.7, "200 K": 23.0, "298 K": 24.0, "600 K": 24.7, "1000 K": 24.9}, "isochoric_specific_heat_at_298_K_J_per_g_K": 0.238, "mean_on_site_force_constant_N_per_m": {"Zn": 84, "In": 128, "Te": 111, "Se": 108}, "rms_displacement_along_one_axis_at_298_K_Å": {"Zn": 0.13, "In": 0.123, "Te": 0.117, "Se": 0.12}, "rms_displacement_along_one_axis_at_0_K_Å": {"Zn": 0.051, "In": 0.043, "Te": 0.041, "Se": 0.046}, "rms_displacement_by_axis_at_298_K_Å": {"Zn": {"a": 0.127, "b": 0.133, "c": 0.127}, "In": {"a": 0.118, "b": 0.121, "c": 0.126}, "Te": {"a": 0.113, "b": 0.123, "c": 0.116}, "Se": {"a": 0.112, "b": 0.118, "c": 0.119}}}, "structure": {"cell": {"a": 8.342, "b": 11.852, "c": 5.961, "beta": 134.11}, "sites": [["Zn", "2a", 0, 0, 0], ["In", "2a", 0, 0.4974, 0], ["In", "2b", 0, 0.235, 0.5], ["Te", "4c", 0.2069, 0.8595, 0.4769], ["Se", "4c", 0.2457, 0.623, 0.9719]], "relaxed_in": "r²SCAN+rVV10", "starting_structure": "a calculated one from the Open Quantum Materials Database"}, "ground_state": {"method": "r²SCAN+rVV10", "program": "dft", "energy_above_hull_meV_per_atom": 17, "magnetic_order": "none"}, "notes_on_the_results": {"notes": ["For the interpolation, each force constant, apart from the dipoles' part, which is summed by Ewald's method, is shared among its pair's periodic images, with weights that fall as the seventh power of their distance, and the shares are then adjusted to meet Born and Huang's conditions of rotational invariance and zero stress. That leaves the modes at the superlattice's own wavevectors as they were calculated.", "The zone's boundary is listed only where a wave doubles the cell. The softest mode there has 46% of its kinetic energy on Te and 37% on In.", "The dispersion's lines are in the reciprocal axes of the conventional cell, and run from Γ up to the wave that doubles the primitive cell. A point with * is interpolated, which is least sure for the lowest branches, and can make a real mode imaginary, or an imaginary one real. At ζ = 0 the longitudinal modes have their shift for that direction."]}, "run_times": {"this_property": ["r²SCAN+rVV10 single point, 25 runs (7 atoms, 128 k-points): 21 to 35 s each on 4 vCPUs (Intel Xeon), summing to 11 min.", "r²SCAN+rVV10 single point, 78 runs (14 atoms, 64 k-points): 13 to 51 s each on 16 vCPUs, summing to 33 min.", "r²SCAN DFPT permittivity and Born charges with their ground state (7 atoms, 128 k-points, further k-points of its own for the field's response): 60 s on 16 vCPUs (AMD EPYC).", "phonopy, phonon spectrum and thermal properties from given force constants (7 atoms): 3 s on 4 vCPUs (AMD EPYC).", "phonopy, phonon spectrum and thermal properties from given force constants (7 atoms): 12 s on 1 vCPU (Intel Xeon).", "phonopy, phonon density of states from given force constants (7 atoms): 5 s on 1 vCPU (Intel Xeon).", "phonopy, phonon dispersion from given force constants (7 atoms): 1 s on 1 vCPU (Intel Xeon).", "Together these used 9.9 vCPU-hours."]}}